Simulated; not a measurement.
{"formula": "Y4Pd2Ag", "space_group": "R-3m", "property": "Bader charges", "method": {"name": "r²SCAN, with Bader's analysis of the density", "program": "our DFT code", "known_error": "In our tests on over 100 crystals, our DFT code's and VASP's mean charges of an element differed by 0.01 e in the median, and by about 0.3 e at most, in perchlorates, where our DFT code's match a calculation with all the electrons."}, "notes": ["Sites are numbered by element in the order of the structure's list, and are given only where an element's atoms differ by 0.05 e or more.", "A Bader charge is not an oxidation state: in a salt it's usually smaller, and in an alloy it also counts how the atoms share the space.", "Our own script averages the atoms' charges, and gives any maximum of the density on a bond between two like atoms of a non-metal or metalloid to those atoms.", "Electrons between the atoms, as in an electride, count as an atom's unless the density has a maximum there."], "values": {"mean_charges_e": {"Y": 1.53, "Pd": -2.34, "Ag": -1.42}, "charges_of_unlike_sites_e": {"Y1": 1.47, "Y2": 1.58}, "mean_basin_volumes_Å3": {"Y": 18.2, "Pd": 36.2, "Ag": 27.2}}, "structure": {"cell": {"a": 4.977, "c": 24.103}, "sites": [["Y", "6c", 0, 0, 0.1278], ["Y", "6c", 0, 0, 0.3785], ["Pd", "6c", 0, 0, 0.2501], ["Ag", "3a", 0, 0, 0]], "relaxed_in": "r²SCAN", "starting_structure": "a calculated one from the Alexandria database"}, "ground_state": {"method": "r²SCAN", "program": "our DFT code", "energy_above_hull_meV_per_atom": 81, "magnetic_order": "none"}, "run_times": {"this_property": ["Our DFT code, r²SCAN single point with Bader charges (7 atoms, 500 k-points): 19 s on 4 vCPUs (Intel Xeon)."]}}